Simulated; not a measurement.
{"formula": "NbCoZn", "space_group": "P-62m", "property": "magnetic ordering temperature, exchange couplings and magnons", "method": {"name": "r²SCAN linear response, with a classical Monte Carlo", "program": "The DFT code and UppASD 6.0.2"}, "notes": ["The spins are turned slightly, with all the electrons free to relax, and the energy is mapped on E = −Σ J e·e over pairs of unit vectors, so a positive J favours parallel spins.", "The model leaves out anisotropy, which can hold a collinear order against a small gain.", "The Curie–Weiss temperature is much rougher than an ordering temperature, and can have the wrong sign where couplings compete.", "A coupling's neighbours are the number of such pairs that an atom of its first site has, on average.", "An element's sites are numbered as they come in the structure.", "The remaining notes are on the crystal's structure and ground state.", "r²SCAN puts the magnetic metals Cr, Fe and Co too low in energy beside many of their compounds, so one that has been made can seem unstable, most of all where that element is among its competing phases.", "r²SCAN can give a metal moments that are too large, or that the real one lacks, and can choose the wrong order."], "caution": "Some of these results are doubtful; see the notes after them.", "structure": {"cell": {"a": 6.891, "c": 3.041}, "sites": [["Nb", "3f", 0.3865, 0, 0], ["Co", "1a", 0, 0, 0], ["Co", "2d", "1/3", "2/3", 0.5], ["Zn", "3g", 0.7241, 0, 0.5]], "relaxed_in": "r²SCAN", "starting_structure": "a calculated one from the Alexandria database"}, "values": {"curie_temperature_K": null, "mean_field_temperature_K": null, "curie_weiss_temperature_K": -232, "model_keeps_the_order": false, "magnon_bandwidth_meV": null, "mean_spins_with_what_they_induce_μB": {"Co1": 0.44, "Co2": 0.67}, "chief_couplings": [{"pair": "Co1–Co1", "distance_Å": 3.04, "neighbours": 2, "spins": "parallel", "J_meV": 1.8}, {"pair": "Co2–Co2", "distance_Å": 3.04, "neighbours": 2, "spins": "parallel", "J_meV": 8.3}, {"pair": "Co2–Co2", "distance_Å": 3.98, "neighbours": 3, "spins": "opposed", "J_meV": -11.8}, {"pair": "Co2–Co2", "distance_Å": 5.01, "neighbours": 6, "spins": "opposed", "J_meV": -4.7}, {"pair": "Co2–Co2", "distance_Å": 6.08, "neighbours": 2, "spins": "parallel", "J_meV": 12.2}, {"pair": "Co2–Co2", "distance_Å": 7.53, "neighbours": 12, "spins": "parallel", "J_meV": -1.0}, {"pair": "Co2–Co2", "distance_Å": 7.96, "neighbours": 3, "spins": "opposed", "J_meV": -1.6}, {"pair": "Co1–Co2", "distance_Å": 4.26, "neighbours": 12, "spins": "half opposed", "J_meV": -4.9}]}, "ground_state": {"method": "r²SCAN", "program": "dft", "energy_above_hull_meV_per_atom": 106, "magnetic_order": "ferrimagnetic", "kind_of_order_is_decided_in_this_method": false}, "notes_on_the_results": {"notes": ["In this calculation it is a metal.", "All of one atom's couplings add up to: Co1 +12.5, Co2 +98.2 meV. In such a sum each counts as positive where it favours this order. The model fades them out between 12 and 24 Å, and each sum is of the faded ones, though the chief couplings are given whole. Pairs that the crystal's symmetry relates have different couplings in this order, which no Heisenberg model on a rigid lattice would give. The couplings are therefore averaged, and then add up to: Co1 +5.36, Co2 +94.6 meV. In the model, parallel spins lie 64 meV per spin above this order, with the structure held.", "Cooled in UppASD, the model ends in a spiral or canted state, 2.5 meV per spin below this order. That gain is 7.2% of the cooled state's energy. In that state the Co1–Co2 pairs at 4.26 Å that are parallel in this order have a mean cosine of −0.24, and the Co1–Co2 pairs at 4.26 Å that are opposed in this order have a mean cosine of −0.24. That is for the averaged couplings. With those that were calculated, a small turn lowers this order's energy markedly, so a canted state or another order may lie lower.", "In a classical Monte Carlo (UppASD) the cooled state orders at 268 K, against 366 K in mean field. Since that state isn't the collinear order that was calculated, neither of its temperatures is given as a value. Couplings from small turns may not hold so far from the calculated order, so they suggest only that turning some spins would lower it. Moments this small change their size as they turn, which the model leaves out, so the temperatures may be wrong by a factor of two or more. In a ferrimagnet the Curie–Weiss temperature describes only the susceptibility far above the transition, and says little about the transition itself.", "The response is on a k-mesh of 784 points, with a smearing of 0.1 eV.", "A metal's distant couplings converge slowly. In our test on 142 metals of up to 16 atoms, by the force theorem, a k-mesh 1.5 times as fine, with the couplings faded out by 36 Å, changed the mean-field temperature by a median 1%. It changed those stiffnesses and magnon speeds that we would give as values by a median 3%, and one in ten by over 14%, and it reversed the order's stability against small turns in 9 of the metals.", "The remaining notes are on the crystal's structure and ground state.", "The magnetic order is undecided, since most of the net moment is that of Co spins, alone or in chains or layers, on which the other spins' couplings largely cancel, and no order was obtained that differs only in that these alternate."]}, "run_times": {"this_property": ["r²SCAN single point (9 atoms, 144 k-points, spin-polarised, light settings): 12 s on 4 vCPUs (AMD EPYC).", "r²SCAN single point with exchange couplings (9 atoms, 784 k-points, spin-polarised): 6.1 min on 8 vCPUs (Intel Xeon).", "UppASD, classical Heisenberg Monte Carlo temperature scan with the model's ground state (3 spins and 2,046 couplings per cell, supercells of some thousands of spins): 6.0 min on 4 vCPUs (Intel Xeon).", "Together these used 73 vCPU-minutes."]}}